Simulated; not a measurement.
{"formula": "NaSc(BH4)4", "space_group": "Cmcm", "property": "band gap under pressure", "method": {"name": "r²SCAN, from cells of slightly less and more volume with the shape and atoms relaxed, at 0 K", "program": "dft", "known_error": "In our tests of r²SCAN on nine mostly stiff crystals without moments, the gap's dE/d ln V was on average 1.0 eV from the measured one and its dE/dP 7 meV per GPa, though a soft crystal's error per GPa can be many times that."}, "notes": ["The remaining notes are on the crystal's structure and ground state.", "The gap in r²SCAN is typically 20 to 30% too narrow, by our tests."], "caution": "Some of these results are doubtful; see the notes after them.", "values": {"gap_slope_with_pressure_meV_per_GPa": -173, "gap_slope_with_log_volume_eV": 1.47, "least_direct_gap_slope_with_log_volume_eV": 1.48, "hydrostatic_bulk_modulus_GPa": 8.5}, "structure": {"cell": {"a": 8.065, "b": 11.863, "c": 8.91}, "sites": [["Na", "4a", 0, 0, 0], ["Sc", "4c", 0, 0.35, 0.25], ["B", "8f", 0, 0.2386, 0.0387], ["B", "8g", 0.2347, 0.4632, 0.25], ["H", "8f", 0, 0.1835, 0.5737], ["H", "8f", 0, 0.3395, 0.0078], ["H", "8g", 0.1411, 0.019, 0.25], ["H", "8g", 0.2345, 0.8618, 0.25], ["H", "16h", 0.1226, 0.2217, 0.1182], ["H", "16h", 0.1486, 0.4826, 0.1394]], "relaxed_in": "r²SCAN", "starting_structure": "a calculated one from the Materials Project"}, "ground_state": {"method": "r²SCAN", "program": "dft", "energy_above_hull_meV_per_atom": 0, "band_gap_eV": 5.4, "magnetic_order": "none"}, "notes_on_the_results": {"notes": ["With 2% less and more volume (steps of 0.02 in ln V), and the shape and atoms relaxed, the pressure changes by +0.18 and −0.16 GPa, which is a bulk modulus of 8.5 GPa. Each 1% of volume changes a by 0.19%, b by 0.35% and c by 0.46%.", "The r²SCAN gap changes by −30 meV when squeezed and by +29 meV when stretched, so dE/d ln V is 1.47 eV and dE/dP is −173.3 meV per GPa.", "The least direct gap changes by −30 meV when squeezed and by +29 meV when stretched, so its dE/d ln V is 1.48 eV and its dE/dP is −174.5 meV per GPa.", "Its elastic constants didn't settle whether the structure is mechanically stable, and these results are for it with its symmetry kept."]}, "run_times": {"this_property": ["r²SCAN relaxation in a fixed cell, 6 runs (44 atoms, 108 k-points): from 12 s (2 steps) to 31 s (5 steps) on 16 vCPUs (AMD EPYC), summing to 1.9 min.", "r²SCAN single point with band energies, 3 runs (44 atoms, 36 k-points, bands at 29 k-points): 6 to 9 s each on 16 vCPUs (AMD EPYC), summing to 23 s.", "Together these used 37 vCPU-minutes."]}}